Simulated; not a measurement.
{"formula": "TiCo3", "space_group": "Pm-3m", "property": "optical response and colour of a metal", "method": {"name": "r²SCAN", "program": "dft", "known_error": "In our tests on 21 metals, its reflectance near 633 nm missed the measured one by 4 percentage points in the median, but by 19 to 28 in copper, TiN and AuAl₂, and in an earlier test by 38 in VN."}, "notes": ["The spectrum is that of independent particles, without local fields or spin–orbit coupling. The free electrons' damping isn't calculated, but taken as 0.1 eV. The transitions between bands are smeared by 0.1 eV, and their lifetimes, which would smooth peaks and dips, are left out.", "A reflectance is a flat surface's at normal incidence, and the colour is that of its mirror reflection in daylight. They and ε are means over polarisations. The film is free-standing and has that mean ε, and the sunlight is AM1.5G. The sphere is far smaller than the wavelength, and a value for a range is a mean over photon energy. The dip is the lowest clear local minimum from 390 to 750 nm, and its place is only rough.", "These are the figures of the magnetic order that is given, and can change much with that order. The plasma energy and colour can be far off if the moments are false.", "The lowest plasmon is taken as the first energy at which ε₁ rises through zero with an ε₂ under 2, or under 5 if that zero is sharp. The strongest peak of energy loss can lie far higher. Over 8 eV ε₁ often grazes zero, so the plasmon can be many eV wide, and another zero could have counted. Its energy hasn't been tested against measurement.", "The remaining notes are on the crystal's structure and ground state.", "r²SCAN puts the magnetic metals Cr, Fe and Co too low in energy beside many of their compounds, so one that has been made can seem unstable, most of all where that element is among its competing phases.", "r²SCAN can give a metal moments that are too large, or that the real one lacks, and can choose the wrong order."], "caution": "The crystal's structure or ground state is in some doubt; see the notes after the results.", "values": {"unscreened_plasma_energy_of_free_electrons_eV": 4.65, "lowest_plasmon_eV": 13.46, "interband_onset_eV": null, "reflectance_percent": {"450 nm": 61, "550 nm": 66, "633 nm": 62, "650 nm": 62}, "permittivity_at_633_nm": {"ε1": 12, "ε2": 44}, "dip_in_reflectance": {"wavelength_nm": 390, "reflectance_percent": 55}, "interband_ε2": {"0.5 eV": 8.7, "0.75 eV": 29, "1 eV": 29, "1.25 eV": 26, "1.5 eV": 35, "2 eV": 45, "3 eV": 21, "5 eV": 8.7}, "colour_CIELAB": {"L*": 85, "a*": -3, "b*": 3, "C*": 4}, "sunlight_absorbed_by_an_opaque_piece_percent": 39, "daylight_through_a_10_nm_film_percent": 9, "absorption_of_a_small_sphere_in_water_um2_per_um3": {"400 to 700 nm": 8.8, "700 to 1350 nm": 3.0}, "mean_interband_ε2_from_800_to_2500_nm": 28}, "structure": {"cell": {"a": 3.587}, "sites": [["Ti", "1a", 0, 0, 0], ["Co", "3c", 0, 0.5, 0.5]], "relaxed_in": "r²SCAN", "starting_structure": "a measured one from the Crystallography Open Database"}, "ground_state": {"method": "r²SCAN", "program": "dft", "energy_above_hull_meV_per_atom": 44, "magnetic_order": "ferrimagnetic"}, "notes_on_the_results": {"notes": ["The mean ε₁ first rises through zero at 0.63 eV, but with an ε₂ of 29 that is too damped to count as a plasmon. The lowest zero that is sharp, or has little loss, is the plasmon at 13.46 eV.", "Up to 8 eV, the mean ε₂ of the transitions between bands has local peaks of 37 at 0.9 eV, 46 at 2.0 eV and 27 at 3.4 eV. It is already over 1 at 0.3 eV, the lowest energy that is looked at, so no onset is given. A clear window, in which it stays under 1 just above the plasmon, is looked for only where the plasmon lies under 5 eV.", "Between 0.5 and 5 eV, a small sphere of it in water absorbs with its most prominent peak at 3.08 eV, where its cross-section for each volume is 16 μm² per μm³ and ε is −1.6 + 21i. By 5 eV that cross-section has risen further, to 54. The sphere's plasmon needs ε₁ near −3.5 and a small ε₂.", "The remaining notes are on the crystal's structure and ground state.", "Learned potentials relaxed some other structures of this formula and put them higher, and DFT didn't calculate them, so one may still be lower."]}, "run_times": {"this_property": ["r²SCAN single point with independent-particle optics (4 atoms, 4,394 k-points, 36 empty bands, spin-polarised): 9.3 min on 4 vCPUs (Intel Xeon)."]}}